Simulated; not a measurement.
{"formula": "Ti2N2S", "space_group": "P6_3/mmc", "property": "surface energy and work function", "of": {"face": "(1 0 -1 1)", "termination": "N, with TiNS at 0.46 Å beneath it as cut"}, "method": {"name": "r²SCAN on a slab", "program": "dft", "known_error": "In our r²SCAN tests, work functions were 0.2 eV too low on average and up to 0.7 (37 faces of 16 crystals), and five elements' mean surface energies within 21% of measurement; compounds' are untested."}, "notes": ["The surface stress is rough: in our test on one face of a metal, it went from 0.8 to 1.9 N/m with the mesh and the thickness.", "The cut breaks 14.2 Ti–N (1.99 Å) and 9.5 Ti–S (2.67 Å) bonds per nm², for the two new faces together.", "The slab is bare and stoichiometric. A learned potential (PET-OMat) chose its cut and starting positions, from which r²SCAN relaxed it. A reconstruction may have been missed, and no other thickness was tried."], "caution": "Some of these results are doubtful; see the notes after them.", "values": {"surface_energy_J_per_m2": 1.46, "work_function_eV": null, "tensile_surface_stress_averaged_over_directions_N_per_m": 0.5, "outer_atoms_move_out_from_slab_middle_A": {"N": -0.04}}, "structure": {"cell": {"a": 3.389, "c": 12.107}, "sites": [["Ti", "4f", "1/3", "2/3", 0.1001], ["N", "4f", "1/3", "2/3", 0.568], ["S", "2b", 0, 0, 0.25]], "relaxed_in": "r²SCAN", "starting_structure": "a calculated one from the Alexandria database", "slab": {"atoms": 40, "thickness_A": 11.4, "surface_cell": {"a": 3.39, "b": 12.57, "gamma": 82.3}}}, "ground_state": {"method": "r²SCAN", "program": "dft", "energy_above_hull_meV_per_atom": 34, "magnetic_order": "none"}, "notes_on_the_results": {"notes": ["The crystal has next to no gap, but the slab has one of 0.82 eV, and its Fermi level is taken at the middle of that. So its levels are unreliable, and aren't given as values.", "Relaxing moves S atoms by up to 1.4 Å, so the values are of a face that has rearranged, and may no longer end as it was cut.", "The remaining notes are on the crystal's structure and ground state.", "Learned potentials relaxed some other structures of this formula and put them higher, and DFT didn't calculate them, so one may still be lower.", "The ground state's bands, in r²SCAN, touch or overlap only slightly, and that functional can close a real gap."]}, "run_times": {"this_property": ["The learned potential PET-OMat, first guess at the structure, which DFT may not use (10 atoms): 8 s on 4 vCPUs (Intel Xeon).", "The learned potential PET-OMat, screening and relaxations of candidate slabs, 3 runs (at most 112 atoms): from 72 s (1 face) to 4.1 min (14 faces) on 16 vCPUs, summing to 7.2 min.", "r²SCAN relaxation in a fixed cell, 3 runs (cell with vacuum): from 23 s (20 atoms, 77 k-points, 6 steps) to 43 s (40 atoms, 33 k-points, 7 steps) on 16 vCPUs, summing to 99 s.", "r²SCAN single point, 4 runs: from 30 s (20 atoms, 160 k-points, cell with vacuum) to 70 s (40 atoms, 80 k-points, cell with vacuum) on 16 vCPUs (Intel Xeon), summing to 3.3 min.", "r²SCAN single point, 2 runs (10 atoms, 1,840 k-points): 1.8 to 2.7 min each on 4 vCPUs (Intel Xeon).", "r²SCAN single point with band energies, 3 runs (cell with vacuum): from 41 s (20 atoms, 160 k-points, bands at 37 k-points) to 56 s (40 atoms, 80 k-points, bands at 25 k-points) on 16 vCPUs, summing to 2.4 min.", "Together these used 4.2 vCPU-hours.", "These runs were for 3 cuts of its faces together."]}}